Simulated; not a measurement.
{"formula": "LaYMg", "space_group": "C2/m", "property": "a calculation that gave no result", "of": {"calculation": "magnetocrystalline anisotropy", "settings": {"functional": "r2SCAN", "self-consistent": false}}, "method": {"name": "magnetocrystalline anisotropy, for the crystal as relaxed in r²SCAN", "program": "dft"}, "notes": ["The remaining notes are on the crystal's structure and ground state.", "r²SCAN can give a metal moments that are too large, or that the real one lacks, and can choose the wrong order."], "structure": {"cell": {"a": 12.355, "b": 3.701, "c": 8.877, "beta": 110.77}, "sites": [["La", "4i", 0.1549, 0, 0.086], ["Y", "4i", 0.4885, 0, 0.291], ["Mg", "4i", 0.1869, 0, 0.574]], "relaxed_in": "r²SCAN", "starting_structure": "a calculated one from the Alexandria database"}, "ground_state": {"method": "r²SCAN", "program": "dft", "energy_above_hull_meV_per_atom": 58, "magnetic_order": "ferromagnetic"}, "notes_on_the_results": {"notes": ["The anisotropy is not settled, since the spins' response to spin–orbit coupling could not be solved."]}, "run_times": {"this_calculation": ["r²SCAN single point with force-theorem magnetic anisotropy, stopped by an error (6 atoms, 225 k-points, spin-polarised): 34 s on 16 vCPUs (AMD EPYC)."]}}